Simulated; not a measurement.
{"formula": "Sr2Zn7F18", "space_group": "P-1", "property": "refractive index and optical absorption", "method": {"name": "r²SCAN by independent particles, moved to HSE06's gap, without excitons, local fields, phonons or spin–orbit coupling", "program": "dft", "known_error": "In our tests on 54 crystals with direct gaps over 1.2 eV, it missed the refractive index measured below the gap by 3% on average, while Abbe numbers were about a quarter too high, and absorption near the edge was often only half the measured."}, "notes": ["The onsets rest on HSE06's gap, which is too narrow in such halides, and leave out excitons, which lower a real edge and so take back part of that error. In our tests on five, that gap lay from 1.5 eV under the measured edge of absorption to 0.3 above it.", "The remaining notes are on the crystal's structure and ground state.", "The gap of a halide in r²SCAN is typically 25 to 35% too narrow, by our tests."], "values": {"refractive_index_at_long_wavelengths": 1.5, "electronic_permittivity": 2.26, "refractive_index_at_589_nm": 1.51, "refractive_index_at_589_nm_by_polarisation": {"at 35° from b": 1.51, "at 62° from a": 1.51, "at 36° from a": 1.52}, "birefringence_at_long_wavelengths": 0.011, "birefringence_at_589_nm": 0.011, "abbe_number": 93, "onset_of_direct_absorption_at_1_per_μm_eV": 7.51, "onset_above_band_gap_eV": 0.84, "onset_of_direct_absorption_at_10_per_μm_eV": 8.33, "direct_absorption_at_589_nm_per_μm": 0, "efficiency_of_an_ideal_solar_cell_0.5_μm_thick_by_direct_absorption_percent": 0.0}, "structure": {"cell": {"a": 6.853, "b": 7.215, "c": 7.392, "alpha": 94.55, "beta": 93.98, "gamma": 115.88}, "sites": [["Sr", "2i", 0.3188, 0.7005, 0.1262], ["Zn", "1a", 0, 0, 0], ["Zn", "2i", 0.1817, 0.3779, 0.7017], ["Zn", "2i", 0.1994, 0.8728, 0.6769], ["Zn", "2i", 0.392, 0.2738, 0.375], ["F", "2i", 0.0696, 0.286, 0.9367], ["F", "2i", 0.0829, 0.1169, 0.2687], ["F", "2i", 0.1175, 0.7666, 0.4179], ["F", "2i", 0.1218, 0.616, 0.7956], ["F", "2i", 0.2975, 0.0215, 0.9495], ["F", "2i", 0.3116, 0.1806, 0.627], ["F", "2i", 0.313, 0.5107, 0.475], ["F", "2i", 0.4858, 0.0617, 0.3097], ["F", "2i", 0.4939, 0.5556, 0.8296]], "relaxed_in": "r²SCAN", "starting_structure": "a guess, made by putting other elements into another crystal's structure, and relaxing or resizing it with learned potentials"}, "ground_state": {"method": "r²SCAN", "program": "dft", "energy_above_hull_meV_per_atom": 21, "magnetic_order": "none"}, "notes_on_the_results": {"notes": ["Every transition is moved up by 1.76 eV, which makes the least direct gap 6.69 eV, as in HSE06. The band gap in HSE06 is 6.67 eV, and without phonons nothing is absorbed between the two.", "The transition across r²SCAN's least direct gap, at Γ, is forbidden or nearly so: its Kane energy 2|p|²/m is under 0.01 eV. The first transition at that point whose mean Kane energy is 1 eV or more lies 1.14 eV higher.", "Direct absorption that is under 1 per μm, but can still matter in a thick piece, begins at the least direct gap of 6.69 eV.", "Some polarisation reaches 1 per μm at 7.41 eV, and at 7.57 eV all of them do, a spread of 0.16 eV. The first polarisation lies at 15° from a and the last at 36° from b, 88° apart."]}, "run_times": {"this_property": ["HSE06 single point with band energies (27 atoms, 3×3×3 k-mesh, bands at 7 k-points): 43 s on 16 vCPUs (AMD EPYC).", "r²SCAN single point with independent-particle optics (27 atoms, 48 k-points, 199 bands, k·p interpolation between the k-points): 38 s on 16 vCPUs (AMD EPYC).", "r²SCAN single point with independent-particle optics (27 atoms, 48 k-points, 1 k-point for the optics, 58 empty bands): 25 s on 16 vCPUs (Intel Xeon).", "Together these used 28 vCPU-minutes."]}}